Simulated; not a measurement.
{"formula": "KBaFe2Cl8", "space_group": "P-1", "property": "band gap", "method": {"name": "HSE06, without phonons or spin–orbit coupling", "program": "The DFT code, with its own PAW data", "known_error": "In our tests on 44 magnetic insulators of 3d metals, HSE06 missed the measured gap, mostly an edge of absorption, by 0.7 eV on average, and was usually too wide."}, "notes": ["HSE06 can hold up moments and open a false gap in a compound that is really a metal, as many with one d electron or a mixed valence are.", "The remaining notes are on the crystal's structure and ground state.", "r²SCAN+U+rVV10 can choose the wrong magnetic order, or give one to a crystal that really has none.", "With a U, an order of the d orbitals can distort a crystal far more than it really does."], "caution": "The crystal's structure or ground state is in some doubt; see the notes after the results.", "values": {"band_gap_eV": 0.51, "gap_type": null, "least_direct_gap_eV": null, "sizes_of_the_largest_moments_within_atomic_spheres_μB": {"Fe": 4.08, "Cl": 0.16}}, "structure": {"cell": {"a": 7.046, "b": 7.184, "c": 7.308, "alpha": 89.86, "beta": 74.58, "gamma": 74.59}, "sites": [["K", "1a", 0, 0, 0], ["Ba", "1g", 0, 0.5, 0.5], ["Fe", "2i", 0.4065, 0.8145, 0.308], ["Cl", "2i", 0.2488, 0.2801, 0.7747], ["Cl", "2i", 0.2721, 0.7558, 0.6126], ["Cl", "2i", 0.2734, 0.6412, 0.1429], ["Cl", "2i", 0.2956, 0.1268, 0.2459]], "relaxed_in": "r²SCAN+U+rVV10 (U = 2.5 eV on Fe)", "starting_structure": "a calculated one from the Alexandria database"}, "ground_state": {"method": "r²SCAN+U+rVV10", "program": "dft", "energy_above_hull_meV_per_atom": 75, "band_gap_eV": 0.0, "magnetic_order": "ferromagnetic", "kind_of_order_is_decided_in_this_method": false}, "notes_on_the_results": {"notes": ["By itself the majority spin has a gap of 5.41 eV, and the minority spin one of 0.51.", "The band edges were sought over the whole zone, but the least direct gap wasn't.", "HSE06's state is the lowest that the DFT code found in a search among other orbitals, spin states and valences, in the ground state's cell and magnetic order.", "It lies 5.6 meV per atom below the state that HSE06 reaches without a search, which has no gap.", "Atoms of Fe whose moments are alike in size in r²SCAN+U+rVV10, at about 3.74 μB, have from 3.54 to 4.08 μB in it.", "Its electrons have less symmetry than the structure, which wasn't relaxed in that state.", "A distortion would probably widen the gap.", "The search can miss a lower state, and doesn't try orders of the charges or orbitals that need a larger cell.", "The gap is from a k-mesh of 48 points, and changes by under 1% on one of 144.", "The structure was relaxed as a metal's, since r²SCAN+U+rVV10 leaves it no gap.", "The remaining notes are on the crystal's structure and ground state.", "The crystal's relaxation moved far from the starting structure.", "The crystal's relaxation began in space group P-3m1 with 12 atoms in the primitive cell, and didn't keep that symmetry.", "The magnetic order is undecided, since the lowest states are too close to rank with confidence.", "The ground state's Fermi level lies less than 0.1 eV above a gap of about 1.5 eV, with 1 electron between them for every 12 atoms, and about 0.1 eV below a gap of about 1.6 eV, with 1 hole between them for every 12 atoms.", "The crystal comes out as a metal with its U, which suits insulators: a U favours moments, and an order of charges or orbitals that would open a gap can be missed."]}, "run_times": {"this_property": ["HSE06 single point (12 atoms, 48 k-points, spin-polarised): 1.7 min on 16 vCPUs (Intel Xeon).", "HSE06 search for a lower state of the electrons (12 atoms, 48 k-points, spin-polarised): 12 min on 16 vCPUs (Intel Xeon).", "HSE06 single point with a search for the band edges (12 atoms, 48 k-points, spin-polarised): 50 s on 16 vCPUs (Intel Xeon).", "HSE06 single point with a search for the band edges, on a denser k-mesh (12 atoms, 144 k-points, spin-polarised): 2.3 min on 16 vCPUs (Intel Xeon).", "Together these used 4.6 vCPU-hours."]}}